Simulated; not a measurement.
{"formula": "ZrTiTaNb", "space_group": "F-43m", "property": "plasma frequency and Fermi velocity", "method": {"name": "r²SCAN", "program": "The DFT code and BoltzTraP2 26.3.1", "known_error": "In our tests on 28 metals, its plasma frequencies missed the measured ones by 13% in the median and were mostly too high, most of all in the magnets Fe and FeSn, at 1.7 and 2.6 times the measured."}, "notes": ["BoltzTraP2 interpolated the bands from 104 irreducible k-points. The sums over the Fermi surface are at 300 K, without spin–orbit coupling. The plasma frequency is Drude's, unscreened. All electrons are taken to have one mean free path λ, which isn't calculated. Correlations that make electrons heavier are left out.", "These are the figures of the magnetic order that is given, and can change much with that order.", "The remaining notes are on the crystal's structure and ground state.", "r²SCAN can give a metal moments that are too large, or that the real one lacks, and can choose the wrong order."], "structure": {"cell": {"a": 6.737}, "sites": [["Zr", "4a", 0, 0, 0], ["Ti", "4c", 0.25, 0.25, 0.25], ["Ta", "4b", 0.5, 0.5, 0.5], ["Nb", "4d", 0.75, 0.75, 0.75]], "relaxed_in": "r²SCAN", "starting_structure": "a calculated one from the Alexandria database"}, "values": {"plasma_frequency_eV": 5.71, "rms_fermi_velocity_1e5_m_per_s": 4.42, "resistivity_times_mean_free_path_1e-16_ohm_m2": 7.12, "spin_polarisation_of_current_percent": 21}, "ground_state": {"method": "r²SCAN", "program": "dft", "energy_above_hull_meV_per_atom": 90, "magnetic_order": "ferromagnetic"}, "notes_on_the_results": {"notes": ["The mean plasma frequency is 4.45 eV for the majority spin and 3.58 eV for the minority spin, which add in squares. In these sums the two spins have 0.76 and 0.46 states per eV and atom, with root-mean-square velocities of 4.36 and 4.51 × 10⁵ m/s. With one relaxation time, the current's spin polarisation is 21%, in favour of the majority spin."]}, "run_times": {"this_property": ["r²SCAN single point with band energies, 2 runs (4 atoms, 3,456 k-points, spin-polarised): 49 s (bands at 45 k-points) and 56 s (bands at 104 k-points) on 4 vCPUs (Intel Xeon).", "r²SCAN single point with band energies (4 atoms, 3,456 k-points, bands at 320 k-points, spin-polarised): 21 s on 16 vCPUs (Intel Xeon).", "BoltzTraP2, band interpolation and Boltzmann transport, 2 runs (4 atoms): 12 s (11 bands, 104 irreducible k-points) and 14 s (12 bands, 45 irreducible k-points) on 4 vCPUs (AMD EPYC).", "Together these used 14 vCPU-minutes."]}}